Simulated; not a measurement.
{"fragment": "PH3", "formula": "PH3", "face": "Ni₂Al₃(10-11)", "about": "Part of a network of reactions for the thermal atomic layer deposition of Ni2Al3 on itself. The slab was cut from the crystal at rev-vdW-DF2's lattice (a = 4.023, c = 4.895 Å), and is 8.5 Å thick, with its lowest 56% of atoms held and Al outermost. In rev-vdW-DF2 it had the lowest surface energy of 27 endings of 9 low-index faces that aren't polar, each in its smallest cell, at chemical potentials midway between those of the film's equilibria with its two neighbouring solids. In rev-vdW-DF2's tests of this slab with Cl, CO and an adatom, a finer k-mesh than the energies' moved an energy of adsorption by up to 0.01 eV (0.9%), a wider cell (where the site was the same) by 0.01 eV (0.9%), and more held layers by 0.04 eV (2.9%), where the percentages are of those energies' mean size.", "method": "Plane-wave PAW DFT. rev-vdW-DF2 made the structures and vibrations, from starts that learned potentials proposed, and r²SCAN+rVV10, optB88-vdW and RPBE are single points on those structures. optB88-vdW is close kin to rev-vdW-DF2, so their agreement shows little, and RPBE has no dispersion, so it binds large fragments too weakly. A star marks what is adsorbed. Each fragment is alone in its cell on a clean face, where a film that grows is crowded and rough. Energies are electronic, with no zero-point energy unless they say so. The slab is Al60Ni30, with its lowest 50 atoms held, in a cell of 1.21 nm² by 25 Å, with a dipole correction. Its k-mesh is 2×2 shifted for structures and 3×3 for energies, which are extrapolated from a Gaussian smearing of 0.2 eV. Each energy had a search for lower electronic states. rev-vdW-DF2's also tested for a magnet, and the other methods have spin only where it found one. Free molecules and solids were relaxed in rev-vdW-DF2 too, in cells and meshes of their own, and each method has one cutoff for them and the slab. Atoms count as bonded within 1.22 times the sum of their covalent radii plus 0.1 Å, and hollows of different stacking aren't told apart. Wavenumbers are with the slab held still, so by the reduced mass the stretch of a bond to one of its atoms is too low, by up to about half where that atom is much the lighter.", "search": "The learned potential PET-MAD relaxed 32 starts, which were made by docking it at random sites. It then tried 16 changes to the lowest. Another learned potential relaxed 96 more starts. DFT relaxed 4 of the proposed structures.", "known_errors": ["Against 9 binding energies of H, O and small molecules on Ru, Rh and Ir, derived from measurements, the mean absolute error was 0.33 eV (29% of the mean size) in rev-vdW-DF2, 0.49 (43%) in r²SCAN+rVV10, 0.33 (29%) in optB88-vdW and 0.29 (25%) in RPBE. In rev-vdW-DF2, all of them were too strong. RPBE's error is mostly that of NH₃ and two alkanes, which it binds too weakly or not at all. In rev-vdW-DF2, 7 differences between them of over 0.2 eV (0.61 on average) were 25% off, and 100% had the right sign. So rev-vdW-DF2 missed our pass mark (0.2 eV and 25%, with differences under 50% off and 85% right in sign). Trends between faces are barely tested. No measured case had a halogen, a precursor or a large ligand, or was on Mo or a compound.", "A random 75 early fragments were searched again, about three times as hard and from another seed. In rev-vdW-DF2 that found a state over 0.1 eV lower (3% of a mean formation energy) in 6 of them, by at most 0.8 eV. The larger ones among them had had about 50 to 65 starts on PET-MAD, where later ones have 112."], "first_starts_that_became_something_else_on_PET-MAD": {"PH2* + H*": 2}, "adsorption_energy_eV": {"reaction": "PH3(g) → PH3*", "rev-vdW-DF2": -0.73, "r²SCAN+rVV10": -0.78, "optB88-vdW": -0.74, "RPBE": -0.36, "range": "0.42 eV, 64% of their mean size (0.05 eV without RPBE)", "signs": "agree"}, "desorption": {"about": "Whole, by detailed balance with an ideal gas, assuming that every collision sticks with no barrier, on 15 sites a nm². It may react sooner. The adsorbate's atoms vibrate harmonically on a rigid slab, with imaginary modes and those under 50 cm⁻¹ raised to that, which understates the entropy of what is loosely bound.", "°C": [200, 300, 400], "rev-vdW-DF2_zero_point_change_on_adsorbing_eV": 0.06, "free_energy_of_adsorption_at_10_Pa_eV": {"rev-vdW-DF2": [0.37, 0.59, 0.8], "r²SCAN+rVV10": [0.32, 0.54, 0.75], "optB88-vdW": [0.37, 0.58, 0.79], "RPBE": [0.74, 0.96, 1.17]}, "log10_rate_constant_per_s": {"rev-vdW-DF2": [8.1, 9.3, 10.1], "r²SCAN+rVV10": [7.6, 8.8, 9.7], "optB88-vdW": [8.0, 9.2, 10.0], "RPBE": [12.1, 12.5, 12.8], "range": [4.5, 3.7, 3.1], "range_without_RPBE": [0.5, 0.5, 0.4]}}, "in_rev-vdW-DF2": {"bonded": "P to 1 Al", "bonds_to_the_slab_Å": {"P1–Al(s)": [2.49]}, "own_bonds_Å": {"P1–H2": 1.43, "P1–H3": 1.42, "P1–H4": 1.43}, "bader_charge_e": -0.17, "bader_charges_e": {"P1": 1.17, "H2": -0.44, "H3": -0.45, "H4": -0.44}, "work_function_eV": {"clean": 3.87, "with_it": 3.44}, "largest_move_of_a_slab_atom_Å": 0.21, "wavenumbers_cm-1": "48 60 118 180 362 375 944 1028 1042 2312 2316 2334", "poses_and_their_eV_above_it_on_the_structures_mesh": [["P to 1 Al", 0.0], ["P to 1 Al", 0.06], ["P to 1 Al", 0.25]], "structure_Å": "P1 0.00 0.00 2.53; H2 0.64 -1.04 3.27; H3 0.66 1.12 3.11; H4 -1.21 0.06 3.28; Al(s) -0.21 -0.36 0.08"}, "run_times": ["a search for a fragment's poses with the learned potential PET-MAD (94 atoms): 172 s on 16 vCPUs (Intel Xeon).", "relaxations with a learned potential, and not DFT (94 atoms): 9 s on one shared H100.", "rev-vdW-DF2 relaxation of a slab, 5 runs (90 to 94 atoms): 31 to 154 s each on 16 vCPUs (AMD EPYC, Intel Xeon).", "rev-vdW-DF2 single point on a slab, with a search for lower electronic states, 3 runs (90 to 94 atoms): 43 to 650 s each on 16 vCPUs (AMD EPYC, Intel Xeon).", "r²SCAN+rVV10 single point on a slab, with a search for lower electronic states, 2 runs (90 to 94 atoms): 135 to 246 s each on 16 vCPUs (AMD EPYC, Intel Xeon).", "optB88-vdW single point on a slab, with a search for lower electronic states, 2 runs (90 to 94 atoms): 32 to 87 s each on 16 vCPUs (AMD EPYC, Intel Xeon).", "RPBE single point on a slab, with a search for lower electronic states, 2 runs (90 to 94 atoms): 42 to 46 s each on 16 vCPUs (AMD EPYC, Intel Xeon).", "rev-vdW-DF2 force constants of an adsorbate by finite differences in the DFT code (94 atoms): 486 s on 16 vCPUs (AMD EPYC)."]}